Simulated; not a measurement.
{"formula": "Y3MoO6", "space_group": "R-3", "property": "magnetic ground state among collinear orders", "method": {"name": "r²SCAN+U (U = 2.7 eV on Mo)", "program": "dft", "known_error": "On oxides and halides with a U in our tests, it told rightly whether a magnet has a net moment or is an antiferromagnet in 158 of 184, missed measured ordered moments by 0.3 μB on average, and gave an order to 10 of 11 that really have none. Its competing phases and elements may have used one too. Put on one zero, their energies agreed within 0.13 meV per atom in nine of ten, but about one magnetic run in fifty ended in another state."}, "notes": ["The moments are spins alone, and a site's is that within a sphere whose radius is about 0.4 of its atom's shortest bond. That holds only a third to three quarters of a 4d or 5d ion's spin.", "A label such as Mo1 counts that element's sites, in the structure's order.", "The gap in r²SCAN+U may be too narrow, but a U on Mo or W can also open a gap in a crystal that is really a metal."], "caution": "Some of these results are doubtful; see the notes after them.", "values": {"magnetic_order": "antiferromagnetic", "kind_of_order_is_decided_in_this_method": true, "net_moment_μB_per_formula_unit": 0.0, "site_moments_μB": {"Mo1": [1.73, -1.73], "Mo2": [1.82, -1.82], "O2": [0.03, -0.03]}, "list_of_orders": [{"order": "the ground state's order (spins opposed in half of the Mo1–Mo2 pairs at 5.48 Å, half at 5.77 Å and all of the Mo1–Mo1 pairs at 6.58 Å)", "energy_meV_per_magnetic_atom": -1.0}, {"order": "spins opposed in all of the Mo1–Mo2 pairs at 5.48 Å, 1/3 at 5.77 Å and 2/3 of the Mo1–Mo1 pairs at 6.58 Å", "energy_meV_per_magnetic_atom": -0.7}, {"order": "spins opposed in none of the Mo1–Mo2 pairs at 5.48 Å, 2/3 at 5.77 Å and 2/3 of the Mo1–Mo1 pairs at 6.58 Å", "energy_meV_per_magnetic_atom": -0.5}, {"order": "parallel spins", "energy_meV_per_magnetic_atom": 0}]}, "structure": {"cell": {"a": 9.478, "c": 10.968}, "sites": [["Y", "18f", 0.041, 0.2665, 0.2057], ["Mo", "3a", 0, 0, 0], ["Mo", "3b", 0, 0, 0.5], ["O", "18f", 0.0266, 0.2121, 0.4039], ["O", "18f", 0.0279, 0.1859, 0.8767]], "relaxed_in": "r²SCAN+U (U = 2.7 eV on Mo)", "starting_structure": "a calculated one from the Alexandria database"}, "ground_state": {"method": "r²SCAN+U", "program": "dft", "energy_above_hull_meV_per_atom": 0}, "notes_on_the_results": {"notes": ["By their coarse meshes of k-points, the list's energies can be several meV off.", "Spins are opposed in half of the Mo1–Mo2 pairs at 5.48 Å and in half at 5.77 Å. The spins form (001) layers 1.8 Å apart, two up and two down.", "This is the lowest state found from eight collinear starts. The list's distances and energies, per Mo, are from rougher runs with fewer k-points, on the structure relaxed from parallel spins. With the full k-points, and relaxed only where that promised a gain, this state lies 1.0 meV per Mo below parallel spins. Relaxing this order promised next to no gain, so its structure is the one to which the parallel start relaxed. The list leaves out further states, from −0.2 up.", "A run that starts from free atoms' orbitals, with high parallel spins, ends instead in a metal with moments of 0.7 μB. Before DFT's relaxation, which may have begun from a structure that a learned potential had relaxed, that lies 46 meV per atom above the lowest state that a search of the orbitals finds."]}}